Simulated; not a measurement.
{"formula": "NiPNO5", "space_group": "Pmn2_1", "property": "electric field gradients and quadrupole couplings", "method": {"name": "r²SCAN+U+rVV10 (U = 2.4 eV on Ni)", "program": "our DFT code", "known_error": "In our tests on 74 crystals, none a known magnet or with a U, 83 quadrupole couplings lay typically 10% from the measured ones, but small ones can be far off, and in four salts with nearly degenerate d orbitals Fe's Mössbauer splittings were mostly 1.6 to 3 times too large."}, "notes": ["The gradients are for atoms at rest. Vzz is the tensor's principal value of largest size. A coupling is the size of eQVzz/h, for the isotope's tabulated quadrupole moment Q (Stone, IAEA, INDC(NDS)-0833, 2021). A site's number counts its element's sites in the structure's order.", "The gradient at Ni is less sure than the known error says. In our repeats of gradients over 0.3 × 10²¹ V/m² that passed our other checks, our DFT code's and VASP's sizes differed by over a quarter at 17 of 48 sites of Ni and 12 of 44 of Ir, against 4% of all others.", "The gradients are those of the magnetic state, whose order, uneven filling of the orbitals or slight distortion can give a site a gradient or an asymmetry that the structure's symmetry forbids. Where it makes a site's atoms differ, the largest is given. An NQR line leaves out the hyperfine field of that order, which would split it.", "The remaining notes are on the crystal's structure and ground state.", "In our tests on oxides of divalent Mn or Ni, the gap in r²SCAN with a U was mostly too narrow, by up to 1.8 eV.", "r²SCAN+U+rVV10 can choose the wrong magnetic order, or give one to a crystal that really has none."], "caution": "Some of these results are doubtful; see the notes after them.", "structure": {"cell": {"a": 6.095, "b": 6.977, "c": 5.201}, "sites": [["Ni", "2a", 0, 0.1544, 0], ["P", "2a", 0, 0.88, 0.4922], ["N", "2a", 0, 0.6972, 0.9879], ["O", "2a", 0, 0.0742, 0.3617], ["O", "2a", 0, 0.5656, 0.8687], ["O", "2a", 0, 0.9197, 0.794], ["O", "4b", 0.2042, 0.758, 0.4404]], "relaxed_in": "r²SCAN+U+rVV10 (U = 2.4 eV on Ni)", "starting_structure": "a calculated one from the Alexandria database"}, "values": {"sites": {"Ni": {"Vzz_1e21_V_per_m2": -9.99, "asymmetry": 0.26, "isotope": "61Ni", "quadrupole_coupling_size_MHz": 39.1, "highest_NQR_line_MHz": 19.8}, "P": {"Vzz_1e21_V_per_m2": 3.9, "asymmetry": 0.12}, "N": {"Vzz_1e21_V_per_m2": -11.7, "asymmetry": 0.13, "Vzz_axis": "at 12° to its shortest bond (to O)", "isotope": "14N", "quadrupole_coupling_size_MHz": 5.77, "highest_NQR_line_MHz": 4.52}, "O1": {"Vzz_1e21_V_per_m2": 9.27, "asymmetry": 0.66, "isotope": "17O", "quadrupole_coupling_size_MHz": 5.74, "highest_NQR_line_MHz": 1.6}, "O2": {"Vzz_1e21_V_per_m2": -8.51, "asymmetry": 0.92, "isotope": "17O", "quadrupole_coupling_size_MHz": 5.26, "highest_NQR_line_MHz": 1.41}, "O3": {"Vzz_1e21_V_per_m2": -10.3, "asymmetry": 0.49, "isotope": "17O", "quadrupole_coupling_size_MHz": 6.39, "highest_NQR_line_MHz": 1.84}, "O4": {"Vzz_1e21_V_per_m2": 8.61, "asymmetry": 0.35, "isotope": "17O", "quadrupole_coupling_size_MHz": 5.33, "highest_NQR_line_MHz": 1.56}}}, "ground_state": {"method": "r²SCAN+U+rVV10", "program": "our DFT code", "energy_above_hull_meV_per_atom": 230, "magnetic_order": "antiferromagnetic"}, "notes_on_the_results": {"notes": ["Among the atoms of N, Vzz lies along 2 different directions.", "By Löwdin's projections, N's p orbital along the axis of Vzz holds 1.16 electrons, and the two across it 0.87 each on average. These counts move charge from anions to cations, so they compare only between sites with like neighbours, and to about 0.03 electron. In our tests such counts followed large changes of a gradient, but not always those of about 10%.", "Where the asymmetry is near 1, Vzz's sign and axis say little."]}, "run_times": {"this_property": ["Our DFT code, r²SCAN+U+rVV10 single point with electric field gradients (32 atoms, 96 k-points, spin-polarised): 1.8 min on 16 vCPUs (AMD EPYC).", "Our DFT code, r²SCAN+U+rVV10 single point (32 atoms, 96 k-points, spin-polarised): 2.2 min on 16 vCPUs (AMD EPYC).", "Together these used 65 vCPU-minutes."]}}